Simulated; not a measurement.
{"formula": "Y5Ru2Au", "space_group": "I4/mcm", "property": "plasma frequency and Fermi velocity", "method": {"name": "r²SCAN", "program": "The DFT code and BoltzTraP2 26.3.1", "known_error": "In our tests on 28 metals, its plasma frequencies missed the measured ones by 13% in the median and were mostly too high, most of all in the magnets Fe and FeSn, at 1.7 and 2.6 times the measured."}, "notes": ["BoltzTraP2 interpolated the bands from 6942 irreducible k-points. The sums over the Fermi surface are at 300 K, without spin–orbit coupling. The plasma frequency is Drude's, unscreened. All electrons are taken to have one mean free path λ, which isn't calculated. Correlations that make electrons heavier are left out."], "structure": {"cell": {"a": 7.582, "c": 13.499}, "sites": [["Y", "4c", 0, 0, 0], ["Y", "16l", 0.1657, 0.6657, 0.1364], ["Ru", "8h", 0.3636, 0.8636, 0], ["Au", "4a", 0, 0, 0.25]], "relaxed_in": "r²SCAN", "starting_structure": "a calculated one from the Alexandria database"}, "values": {"plasma_frequency_eV": 2.26, "rms_fermi_velocity_1e5_m_per_s": 2.53, "resistivity_times_mean_free_path_1e-16_ohm_m2": 26.4, "lowest_plasma_frequency_eV": 1.86, "highest_plasma_frequency_eV": 2.44, "resistivity_times_mean_free_path_along_best_axis_1e-16_ohm_m2": 23.5, "resistivity_times_mean_free_path_along_worst_axis_1e-16_ohm_m2": 35.0}, "ground_state": {"method": "r²SCAN", "program": "dft", "energy_above_hull_meV_per_atom": 11, "magnetic_order": "none"}, "notes_on_the_results": {"notes": ["The plasma frequency is 2.44 eV in the ab plane and 1.86 along c, with a root mean square of 2.26. On their own k-mesh, these sums have 0.75 states per eV and atom at the Fermi level.", "The resistivity times λ is 23.5 × 10⁻¹⁶ Ω m² in the ab plane and 35.0 along c, with a harmonic mean of 26.4."]}, "run_times": {"this_property": ["r²SCAN single point with band energies, 21 runs (16 atoms, 147 k-points): from 11 s (bands at 66 k-points) to 2.5 min (bands at 992 k-points) on 16 vCPUs, summing to 24 min.", "BoltzTraP2, band interpolation and Boltzmann transport, 6 runs (16 atoms, 10 bands): from 2 s (27 irreducible k-points) to 51 s (2,555 irreducible k-points) on 4 vCPUs (AMD EPYC), summing to 69 s.", "BoltzTraP2, band interpolation and Boltzmann transport (16 atoms, 10 bands, 6,942 irreducible k-points): 4.3 min on 32 vCPUs (AMD EPYC).", "Together these used 8.8 vCPU-hours."]}}